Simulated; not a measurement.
{"formula": "Ba3TiSn2O9", "space_group": "P-3m1", "property": "spin–orbit splittings at the band edges", "method": {"name": "r²SCAN with spin–orbit coupling", "program": "dft", "known_error": "In our tests on 11 semiconductors with no atom heavier than tellurium, r²SCAN's split-off energies were typically 5% under the measured ones (in Carrier and Wei, arXiv:cond-mat/0403409), while its gaps are usually too narrow, and its spin splittings have had only one test against measurement (Sakano et al., arXiv:1205.3005)."}, "notes": ["The bands, and so the gap, were made self-consistent with spin–orbit coupling, with no atom moved.", "The crystal has an inversion, which with time reversal keeps every level twofold, so no band's spins are split.", "The remaining notes are on the crystal's structure and ground state.", "In a wide-gap oxide of Ti, V, Nb, Ta, Mo or W, the gap in r²SCAN is typically 0 to 15% below the measured edge of absorption, by our tests."], "values": {"r²SCAN_gap_without_the_coupling_eV": 3.3, "r²SCAN_gap_with_the_coupling_eV": 3.3, "valence_top_at": "A", "conduction_bottom_at": "Γ", "valence_spin_splitting_meV": 0, "valence_spin_splitting_coefficient_α_eV_Å": 0, "conduction_spin_splitting_meV": 0, "conduction_spin_splitting_coefficient_α_eV_Å": 0}, "structure": {"cell": {"a": 5.777, "c": 7.077}, "sites": [["Ba", "1a", 0, 0, 0], ["Ba", "2d", "1/3", "2/3", 0.3347], ["Ti", "1b", 0, 0, 0.5], ["Sn", "2d", "1/3", "2/3", 0.829], ["O", "3e", 0.5, 0, 0], ["O", "6i", 0.1626, 0.8374, 0.6613]], "relaxed_in": "r²SCAN", "starting_structure": "a calculated one from the Alexandria database"}, "ground_state": {"method": "r²SCAN", "program": "dft", "energy_above_hull_meV_per_atom": 0, "magnetic_order": "none"}, "notes_on_the_results": {"notes": ["Without the coupling, the valence edge at A has three levels within 1.0 meV. With it, the second pair of levels there lies under 1 meV lower than the first, and the third 18 meV lower. The closest fit to one threefold level has a split-off energy of 18 meV. That doesn't count as a value, since unrelated levels can fit so small an energy by chance.", "Without the coupling, the conduction edge isn't a threefold level that lies clear of the other bands, so it gets no split-off energy."]}, "run_times": {"this_property": ["r²SCAN+SOC single point with band energies (15 atoms, 4×4×4 k-mesh, with a search for the band edges over many further k-points): 14 s on 16 vCPUs (AMD EPYC)."]}}